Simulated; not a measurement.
{"formula": "K2Os3WO12", "space_group": "Cm", "property": "effective masses", "method": {"name": "r²SCAN without spin–orbit coupling or phonons, as the bare bands' conductivity masses, averaged over each edge's carriers at 300 K", "program": "The DFT code and BoltzTraP2 26.3.1"}, "notes": ["A carrier's mass is the harmonic mean over directions.", "The distance to the next band is the least at one k-point, among the states within 0.1 eV of the edge.", "The moments are held in their order, which a real crystal may have lost at 300 K. Another order, even of nearly the same energy, can halve or double a heavy mass.", "Values are capped at 50 mₑ. A heavier mass is only rough, and the interpolation's noise can make it far too light.", "The remaining notes are on the crystal's structure and ground state.", "The ground state's band edges weren't searched for again with spin–orbit coupling, so its gap with that may be too wide. The ground state's two gaps alone don't show whether spin–orbit coupling has inverted the bands.", "With spin–orbit coupling a gap in r²SCAN is usually too narrow, unless the bands are inverted, so it needn't be nearer the real one than the gap without.", "The magnetic orders were compared without spin–orbit coupling, which is strong on Os, and can change which is lowest.", "r²SCAN can choose the wrong magnetic order, or give one to a crystal that really has none."], "caution": "Some of these results are doubtful; see the notes after them.", "structure": {"cell": {"a": 12.389, "b": 7.156, "c": 7.3, "beta": 125.31}, "sites": [["K", "2a", 0, 0, 0], ["K", "2a", 0.2509, 0, 0.7564], ["Os", "2a", 0.5928, 0, 0.4112], ["Os", "4b", 0.3473, 0.2503, 0.4282], ["W", "2a", 0.6015, 0, 0.9182], ["O", "2a", 0.274, 0, 0.3629], ["O", "2a", 0.5289, 0, 0.1076], ["O", "2a", 0.6621, 0, 0.7428], ["O", "2a", 0.9154, 0, 0.503], ["O", "4b", 0.2204, 0.3138, 0.1173], ["O", "4b", 0.2217, 0.3093, 0.4948], ["O", "4b", 0.4696, 0.1872, 0.7468], ["O", "4b", 0.4712, 0.1843, 0.3716]], "relaxed_in": "r²SCAN", "starting_structure": "a calculated one from the Alexandria database"}, "values": {"electron_mass_mₑ": 3.6, "electron_masses_by_direction_mₑ": {"along a": 1.9, "along b": 3.4, "normal to the ab plane": "over 50"}, "electron_density_of_states_mass_mₑ": 6.6, "effective_density_of_conduction_states_at_300_K_per_cm3": 4.3e+20, "distance_to_the_next_conduction_band_of_its_spin_eV": 0.14, "hole_mass_mₑ": 2.7, "hole_masses_by_direction_mₑ": {"along b": 1.1, "at 14° from the normal to the bc plane": 7.5, "at 14° from c": 22}, "hole_density_of_states_mass_mₑ": 6.0, "effective_density_of_valence_states_at_300_K_per_cm3": 3.7e+20, "distance_to_the_next_valence_band_of_its_spin_eV": 0.01}, "ground_state": {"method": "r²SCAN", "program": "dft", "energy_above_hull_meV_per_atom": 27, "magnetic_order": "antiferromagnetic"}, "notes_on_the_results": {"notes": ["Spin–orbit coupling, which is left out, takes much of r²SCAN's gap, so the real masses may be far from these, and even several times lighter.", "Electrons: 1.88 mₑ along a, 3.43 along b and 66 normal to the ab plane, with a harmonic mean of 3.57. Their density-of-states mass, with all bands and valleys, is 6.60 mₑ. At the edge's own wavevector, the next band of its spin lies 0.56 eV higher. Among the states within 0.1 eV of the edge, that vertical distance falls to about 0.14 eV.", "The gap of these bands, 0.24 eV, is well under HSE06's, 0.68, but HSE06 can overstate the gaps of such compounds, so either may be the nearer.", "The real crystal may be a metal, without these band edges.", "The magnetic cell is twice as large as the crystal's primitive cell. That folds the bands, so the next band can be the same one, brought from another wavevector.", "The remaining notes are on the crystal's structure and ground state.", "The crystal's relaxation began in space group R-3m with 18 atoms in the primitive cell, and didn't keep that symmetry.", "Against the structure on which the magnetic orders were first compared, the lowest one's relaxation strains the crystal by up to 1.1% and shifts atoms by up to 0.58 Å.", "Without a U, the gap in r²SCAN of a compound with moments on an open d shell can be several times too narrow."], "on_the_method": {"known_error": "We have no test on magnets or on bands as narrow as its electrons', whose masses depend strongly on the functional, and whose real carriers often hop as small polarons."}}, "run_times": {"this_property": ["r²SCAN single point with band energies, 6 runs (36 atoms, 108 k-points, spin-polarised): from 50 s (bands at 33 k-points) to 10 min (bands at 233 k-points) on 16 vCPUs, summing to 32 min.", "BoltzTraP2, band interpolation and Boltzmann transport (36 atoms, 16 bands, 492 irreducible k-points): 5 s on 4 vCPUs (AMD EPYC).", "Together these used 8.5 vCPU-hours."]}}